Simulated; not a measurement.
{"formula": "NpBr2Cl2", "space_group": "Cmmm", "property": "band gap", "method": {"name": "HSE06, without phonons or spin–orbit coupling", "program": "dft", "known_error": "We have no test on such magnets, and in our tests on four magnetic dioxides of actinides HSE06 missed the measured gap by 0.3 eV on average."}, "notes": ["Whether the gap is direct is judged in the zone of the magnetic cell, which is twice as large as the crystal's primitive cell and folds its bands.", "Spin–orbit coupling, which is left out, splits a partly filled f shell, and may change this gap markedly.", "The remaining notes are on the crystal's structure and ground state.", "A partly filled 5f shell has several states in r²SCAN, and a calculation can end in one that is up to 0.1 eV per atom above the lowest, with another gap and another ranking of the magnetic orders.", "The ground state's moments on neptunium are the spins alone, without the orbital moments that spin–orbit coupling brings. The real moments on neptunium, and their order, may be quite different, or they may vanish.", "r²SCAN puts the filled 5f levels of neptunium too high and the empty ones too low, so the real gap may be much wider than r²SCAN's, as it was by 1.5 to 2 eV in our tests of three dioxides.", "r²SCAN+rVV10 can choose the wrong magnetic order, or give one to a crystal that really has none."], "caution": "Some of these results are doubtful; see the notes after them.", "values": {"band_gap_eV": 2.61, "gap_type": "indirect", "least_direct_gap_eV": 2.74, "band_gap_with_spin_orbit_eV": null}, "structure": {"cell": {"a": 8.383, "b": 9.1, "c": 4.146}, "sites": [["Np", "2a", 0, 0, 0], ["Br", "4i", 0, 0.292, 0], ["Cl", "4h", 0.2057, 0, 0.5]], "relaxed_in": "r²SCAN+rVV10", "starting_structure": "a calculated one from the Alexandria database"}, "ground_state": {"method": "r²SCAN+rVV10", "program": "dft", "energy_above_hull_meV_per_atom": 23, "band_gap_eV": 1.22, "band_gap_with_spin_orbit_eV": 1.25, "magnetic_order": "antiferromagnetic", "kind_of_order_is_decided_in_this_method": false}, "notes_on_the_results": {"notes": ["HSE06's state is the lower of two that were found with the d or f orbitals filled differently, by 15 meV per atom.", "HSE06 with spin–orbit coupling isn't set up here for magnets. The change that the coupling makes in r²SCAN+rVV10 would leave a gap of 2.63 eV, but what it does to this partly filled shell there needn't hold in HSE06.", "The remaining notes are on the crystal's structure and ground state.", "Its orders lie further apart than couplings of spins could put them, mostly by their fillings of the 5f orbitals, so the order is in doubt."]}, "run_times": {"this_property": ["HSE06 single point with band energies, 2 runs (10 atoms, 30 k-points, bands at 6 k-points, spin-polarised): 2.1 to 8.3 min each on 16 vCPUs.", "PBEsol+U single point, 3 runs (10 atoms, 8 k-points, spin-polarised): 11 to 38 s each on 4 vCPUs (Intel Xeon), summing to 65 s.", "PBEsol+U search for the lowest filling of the orbitals (10 atoms, 8 k-points, spin-polarised, light settings): 71 s on 4 vCPUs (Intel Xeon).", "Together these used 2.9 vCPU-hours."]}}